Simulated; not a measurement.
{"formula": "Hf2BSb", "space_group": "P6_3/mmc", "property": "orbital make-up of the electronic states", "method": {"name": "r²SCAN, with Löwdin's projections of the states", "program": "our DFT code", "known_error": "In our tests on 61 crystals, our DFT code and VASP agreed within 0.05 eV on a centre and 1 point on a share nine times in ten, but another choice of orbitals often changes a share by 10 to 60% of itself, and typically moves a centre by 0.1 eV, or by 0.3 for an early metal's d and 0.7 for a metal's p."}, "notes": ["Our DFT code projects the states on free atoms' orbitals, made orthogonal by Löwdin's method, and our own script averages over energy, so counts and shares are approximate.", "A shell's centre is the mean energy of the middle 80% of its filled states, over all its element's atoms, and its marks are the means around their 10% and 90% points. Its count includes its share of the bonds, so a formally empty shell has one too.", "Energies are from the Fermi level, and states are counted down to −17 eV. A shell may have gaps between its marks, so its centre is a mean and needn't be a level. Weight in a distant band can pull a mark far out, and the centre too.", "Densities of states are of both spins, and are converged to about 5%, except beside narrow peaks and in dips. Those at the Fermi level are averaged over about 0.1 eV, so beside a steep edge they take in its tail.", "The rest of the states lies in shells that aren't named, such as most elements' outer s, or in no orbital, as between the atoms. Most metals' empty p shells aren't projected on, so their neighbours' counts and shares take in part of that weight.", "These states are calculated without spin–orbit coupling, which would split Hf 5d and Sb 5p."], "values": {"filled_shells": {"Hf 5d": {"electrons_per_atom": 3.0, "centre_eV": -2.58, "lower_mark_eV": -6.9, "upper_mark_eV": -0.7}, "B 2p": {"electrons_per_atom": 2.7, "centre_eV": -2.17, "lower_mark_eV": -4.4, "upper_mark_eV": -1.3}, "Sb 5s": {"electrons_per_atom": 1.5, "centre_eV": -9.85, "lower_mark_eV": -11.5, "upper_mark_eV": -6.0}, "Sb 5p": {"electrons_per_atom": 3.5, "centre_eV": -3.26, "lower_mark_eV": -6.0, "upper_mark_eV": -1.1}}, "states_at_the_fermi_level_per_eV_per_atom": 0.46, "mean_states_per_eV_per_atom_in_ranges_from_the_fermi_level": {"−1.5 to 0 eV": 0.5, "−0.3 to 0 eV": 0.4, "0 to 0.3 eV": 0.46, "0 to 1.5 eV": 0.37}, "shares_at_the_fermi_level_percent": {"Hf 5d": 67, "Sb 5p": 23, "B 2p": 6, "Sb 5s": 1, "the rest": 4}, "states_at_the_fermi_level_per_eV_per_atom_of_its_element": {"Hf 5d": 0.61, "B 2p": 0.11, "Sb 5s": 0.01, "Sb 5p": 0.42}}, "structure": {"cell": {"a": 3.512, "c": 13.801}, "sites": [["Hf", "4f", "1/3", "2/3", 0.5907], ["B", "2a", 0, 0, 0], ["Sb", "2c", "1/3", "2/3", 0.25]], "relaxed_in": "r²SCAN", "starting_structure": "a calculated one from the Open Quantum Materials Database"}, "ground_state": {"method": "r²SCAN", "program": "our DFT code", "energy_above_hull_meV_per_atom": 69, "magnetic_order": "none"}, "notes_on_the_results": {"notes": ["Within 1.5 eV of the Fermi level the density of states, per eV and atom and averaged over about 0.1 eV, is highest (1.50) at the lower end of that range. Within 1.5 eV of the Fermi level it is lowest (0.19) at +1.30 eV."]}, "run_times": {"this_property": ["Our DFT code, r²SCAN single point with density of states (8 atoms, 432 k-points, 2,420-point k-mesh for the density of states): 25 s on 4 vCPUs (AMD EPYC)."]}}